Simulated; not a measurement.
{"formula": "Pb4(BO3)2(SO4)", "space_group": "P2_1/c", "property": "the band gap as a Kohn–Sham gap plus an explicit derivative discontinuity", "method": {"name": "the GLLB-SC potential, starting from the crystal as relaxed in r²SCAN", "program": "GPAW 26.7.0", "run_in": "GLLB-SC", "in_general": "Kuisma and colleagues' potential (2010) models exact exchange, and jumps when an electron is added. It runs self-consistently on the ground state's structure, in any antiferromagnetic order, without spin–orbit coupling. Against measured gaps (Tran and Blaha's list, 2017), at measured cells, ours err by 0.35 eV without bias for 29 common s–p semiconductors. They average 0.8 eV too high for 19 wide-gap insulators, and 0.9 too low for four copper(I) compounds. GPAW gives the levels and the discontinuity, and our own scripts find the band edges. Any check in JDFTx uses pseudopotentials from an atomic solver of our own, since it can't read GPAW's files."}, "values": {"band_gap_in_GLLB-SC_in_eV": 5.36, "excess_of_the_least_direct_gap_over_the_band_gap_in_GLLB-SC_in_eV": 0.15}, "structure": {"cell": {"a": 6.983, "b": 15.913, "c": 9.572, "beta": 109.64}, "sites": [["Pb", "4e", 0.0023, 0.1816, 0.4241], ["Pb", "4e", 0.138, 0.062, 0.7944], ["Pb", "4e", 0.35, 0.0682, 0.2014], ["Pb", "4e", 0.4535, 0.6718, 0.9118], ["B", "4e", 0.2044, 0.2447, 0.2267], ["B", "4e", 0.267, 0.5025, 1.0003], ["S", "4e", 0.289, 0.6326, 0.5109], ["O", "4e", 0.0594, 0.2015, 0.7439], ["O", "4e", 0.0925, 0.5961, 0.5051], ["O", "4e", 0.1819, 0.5095, 0.8475], ["O", "4e", 0.2316, 0.0676, 0.5736], ["O", "4e", 0.257, 0.2445, 0.1014], ["O", "4e", 0.2835, 0.1828, 0.3337], ["O", "4e", 0.2983, 0.7236, 0.5514], ["O", "4e", 0.3173, 0.624, 0.3649], ["O", "4e", 0.3904, 0.5667, 0.0764], ["O", "4e", 0.4569, 0.5898, 0.6287]], "relaxed_in": "r²SCAN", "starting_structure": "a measured one from the Crystallography Open Database"}, "notes_on_the_results": {"notes": ["Band gap in GLLB-SC, by GPAW, on the structure that r²SCAN gave: 5.36 eV, indirect, from the zone-boundary point k = (0, 0.5, 0.5) to Γ. The least direct gap is 5.51 eV, at Γ. Here k is in the reciprocal axes of the conventional cell.", "The Kohn–Sham levels lie 3.88 eV apart, and the derivative discontinuity raises the empty ones by 1.48 eV.", "Band gap in r²SCAN itself, by our DFT code in the ground state: 3.49 eV, indirect, from the zone-boundary point k = (0, 0.5, 0.5) to Γ."]}, "run_times": {"this_calculation": ["GPAW, GLLB-SC ground state and band-edge search (68 atoms, 12 k-points): 3.4 h on 32 vCPUs (Intel Xeon)."]}}